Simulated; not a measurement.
{"step": "Ni(CH2CHCH)(Cp)* → Ni(Cp)* + CH2CHCH*", "abbreviations": {"Cp": "cyclopentadienyl, C5H5"}, "face": "NiSi(111)", "about": "Part of a network of reactions for the thermal atomic layer deposition of NiSi on itself. The slab was cut from the crystal at rev-vdW-DF2's lattice (a = 5.156, b = 3.364, c = 5.600 Å), and is 8.2 Å thick, with its lowest 57% of atoms held and Ni and Si outermost. In rev-vdW-DF2 it had the lowest surface energy, by only 1 to 3%, of 39 endings of 9 low-index faces that aren't polar, each in its smallest cell, at chemical potentials midway between those of the film's equilibria with its two neighbouring solids. In rev-vdW-DF2's tests of this slab with Cl, CO and an adatom, a finer k-mesh than the energies' moved an energy of adsorption by up to 0.01 eV (0.8%), a wider cell (where the site was the same) by 0.009 eV (0.7%), and more held layers by 0.03 eV (2.3%), where the percentages are of those energies' mean size.", "method": "Plane-wave PAW DFT in our DFT code. rev-vdW-DF2 made the structures and vibrations, from starts that learned potentials proposed, and r²SCAN+rVV10, optB88-vdW and RPBE are single points on those structures. optB88-vdW is close kin to rev-vdW-DF2, so their agreement shows little, and RPBE has no dispersion, so it binds large fragments too weakly. A star marks what is adsorbed. Each fragment is alone in its cell on a clean face, where a film that grows is crowded and rough. Energies are electronic, with no zero-point energy unless they say so. The slab is Ni42Si48, with its lowest 51 atoms held, in a cell of 1.16 nm² by 25 Å, with a dipole correction. Its k-mesh is 2×2 shifted for structures and 3×3 shifted for energies, which are extrapolated from a Gaussian smearing of 0.2 eV. Each energy had a search for lower electronic states. rev-vdW-DF2's also tested for a magnet, and the other methods have spin only where it found one. Wavenumbers are with the slab held still, so by the reduced mass the stretch of a bond to one of its atoms is too low, by up to about half where that atom is much the lighter. Reactants and products are each at their lowest found, and apart, from runs that aren't among those timed here. Atoms count as bonded within 1.22 times the sum of their covalent radii plus 0.1 Å, and hollows of different stacking aren't told apart.", "search": "The learned potential PET-MAD began 32 scans, and refined the lowest, which it also tried at 24 other places. Another learned potential climbed from 32 copies of the lowest tops. DFT tried 1 of the lowest paths, and a lower one may exist. Moves between sites and conformers are taken to be faster than the step. One calculator jumped between all these structures, which is the likely cause of any warning on its trajectory's energy.", "known_errors": ["Against 15 barriers of small molecules on Ru, Rh, Ir and NiAl, derived from measurements (three are those of functionals that match molecular beams, one of them RPBE), the mean absolute error was 0.41 eV (46% of the mean size) in rev-vdW-DF2, 0.50 (55%) in r²SCAN+rVV10, 0.35 (39%) in optB88-vdW and 0.16 (18%) in RPBE. On average rev-vdW-DF2 put the 7 from the gas 0.56 eV (77%) too low, the 5 splittings on the surface 0.29 eV (31%) too low and the 3 recombinations 0.28 eV (22%) too high. In rev-vdW-DF2, 29 differences between them of over 0.2 eV (0.87 on average) were 58% off, and 86% had the right sign. So rev-vdW-DF2 missed our pass mark (0.2 eV and 25%, with differences under 50% off and 85% right in sign). RPBE met it. Trends between faces are barely tested. No measured case had a halogen, a precursor or a large ligand, or was on Mo or a silicide.", "In all 26 whole reactions that were checked against tabulated enthalpies (of metal halides, carbonyls and RuO₄), all four methods put the way from the gaseous precursor to the film too far uphill, by a mean 1.6 to 1.9 eV a molecule (47% to 57% of the mean size). Their spread doesn't show this error, and how it's shared among the steps is unknown.", "A random 162 steps were searched again on PET-MAD alone, about three times as hard and from another seed. In rev-vdW-DF2 its top was over 0.1 eV lower (about 14% of a typical barrier) in 24, and that much higher in 11. Only 10 of the lower ones were converged saddles that lead to the products, and those were at most 0.5 eV lower.", "As a test of the program alone, VASP made r²SCAN+rVV10 single points on the same structures for 1099 steps of smaller fragments without spin. Its barriers differed from our DFT code's by a mean 0.004 eV (0.6% of their mean size), and by at most 0.03."], "outcome": "The top is a saddle that was converged on DFT's forces, with a negative curvature along its mode. DFT relaxations from its two sides gave the structures before and after it. Those could stop at 0.05 eV/Å, so either may be a shelf and no true minimum.", "top_above_the_reactants_eV": {"rev-vdW-DF2": 0.5, "r²SCAN+rVV10": 0.52, "optB88-vdW": 0.44, "RPBE": 0.26, "range": "0.26 eV, 60% of their mean size (0.08 eV without RPBE)"}, "reaction_energy_eV": {"rev-vdW-DF2": -0.68, "r²SCAN+rVV10": -0.81, "optB88-vdW": -0.64, "RPBE": -0.97, "range": "0.33 eV, 43% of their mean size (0.17 eV without RPBE)", "signs": "agree"}, "rates": {"about": "By transition-state theory, at kT/h over the highest in free energy of the top and the two sides, with no tunnelling, diffusion or count of equivalent paths. Where two fragments meet, a constant is per site, and is to be multiplied by both coverages. The adsorbate's atoms vibrate harmonically on a rigid slab, with imaginary modes and those under 50 cm⁻¹ raised to that, which understates the entropy of what is loosely bound.", "°C": [200, 300, 400], "forward": {"rev-vdW-DF2_zero_point_change_to_the_top_eV": -0.01, "rev-vdW-DF2_prefactor_over_the_top_at_300_°C_per_s": "4.0e+12", "log10_rate_constant_per_s": {"rev-vdW-DF2": [7.3, 8.2, 8.9], "r²SCAN+rVV10": [7.1, 8.1, 8.8], "optB88-vdW": [8.0, 8.8, 9.4], "RPBE": [9.9, 10.4, 10.8], "range": [2.8, 2.3, 2.0], "range_without_RPBE": [0.9, 0.7, 0.6]}}, "backward": {"rev-vdW-DF2_zero_point_change_to_the_top_eV": -0.06, "rev-vdW-DF2_prefactor_over_the_top_at_300_°C_per_s": "2.1e+12", "log10_rate_constant_per_s": {"rev-vdW-DF2": [0.3, 2.5, 4.0], "r²SCAN+rVV10": [-1.3, 1.1, 2.8], "optB88-vdW": [1.5, 3.4, 4.8], "RPBE": [-0.1, 2.1, 3.7], "range": [2.8, 2.3, 2.0], "range_without_RPBE": [2.8, 2.3, 2.0]}}}, "in_rev-vdW-DF2": {"apart": {"Ni(CH2CHCH)(Cp)*": "Ni to 1 Ni and 3 Si; C to 1 Ni; C to 1 Si (×3)", "Ni(Cp)*": "Ni to 1 Ni and 3 Si", "CH2CHCH*": "C to 1 Ni and 1 Si; C to 1 Ni; C to 1 Si"}, "along_the_path": {"before": {"eV_against_the_top_on_the_structures_mesh": -0.22, "parting_Ni1–C12_Å": 2.17, "bonded": "Ni to 1 Ni and 3 Si; C to 1 Si (×3)"}, "top": {"eV_against_the_top_on_the_structures_mesh": 0.0, "parting_Ni1–C12_Å": 3.07, "bonded": "Ni to 1 Ni and 3 Si; C to 1 Si (×3)"}, "after": {"eV_against_the_top_on_the_structures_mesh": -0.61, "parting_Ni1–C12_Å": 3.44, "bonded": "Ni to 1 Ni and 3 Si; C to 1 Si (×3); C to 1 Ni and 1 Si"}}, "at_the_top": {"bonds_to_the_slab_Å": {"Ni1–Si(s)": [2.21, 2.25, 2.35], "Ni1–Ni(s)": [2.7], "C10–Si(s)": [1.98], "C12–Si(s)": [1.9], "C16–Si(s)": [1.94]}, "own_bonds_Å": {"Ni1–C2": 2.2, "Ni1–C4": 2.07, "C2–C4": 1.41, "C4–C6": 1.45, "C6–C8": 1.36, "C2–C10": 1.5, "C8–C10": 1.49, "C12–C14": 1.37, "C14–C16": 1.48}, "bader_charge_e": -2.15, "bader_charges_e": {"Ni1": -0.22, "C2": -0.12, "C4": -0.13, "C6": -0.03, "C8": -0.06, "C10": -0.54, "C12": -0.74, "C14": -0.04, "C16": -0.61}, "work_function_eV": {"clean": 4.92, "with_it": 4.0}, "d_band_centre_of_the_bonded_atoms_when_clean_eV": -1.9, "largest_move_of_a_slab_atom_Å": 0.73, "wavenumbers_cm-1": "35i 67 91 131 140 159 182 189 204 213 283 311 338 407 482 548 563 633 698 712 720 729 777 801 843 884 892 904 947 962 966 1011 1043 1054 1088 1107 1193 1196 1250 1303 1347 1365 1383 1472 1495 2877 2951 2981 2992 3014 3035 3107 3110 3129", "structure_Å": "Ni1 0.00 0.00 1.10; C2 1.03 1.56 2.27; H3 0.27 2.35 2.33; C4 0.96 0.31 2.91; H5 0.10 -0.07 3.48; C6 2.31 -0.20 3.06; H7 2.57 -1.17 3.50; C8 3.20 0.71 2.56; H9 4.28 0.60 2.52; C10 2.46 1.87 1.98; H11 2.77 2.86 2.34; C12 -1.38 -2.69 1.60; H13 -2.36 -2.53 2.07; C14 -0.58 -3.61 2.22; H15 -1.00 -4.17 3.06; C16 0.84 -3.90 1.89; H17 1.47 -3.01 2.08; H18 1.24 -4.72 2.52; Si(s) -1.09 -1.74 -0.02; Ni(s) -2.17 0.41 -0.45; Si(s) -0.12 1.57 -0.45; Si(s) 1.47 -1.02 -0.26; Si(s) 2.97 1.94 0.06; Si(s) 1.28 -4.24 0.04"}}, "run_times": ["a search for a fragment's poses with the learned potential PET-MAD (108 atoms): 1,268 s on 16 vCPUs (AMD EPYC).", "a search for a step's saddles with the learned potential PET-MAD (108 atoms): 1,640 s on 16 vCPUs (AMD EPYC).", "rev-vdW-DF2 search for a saddle and its ends in our DFT code, with the learned potential PET-MAD choosing the steps (108 atoms): 632 s on 16 vCPUs (AMD EPYC).", "rev-vdW-DF2 relaxation of a slab in our DFT code (90 atoms): 40 s on 16 vCPUs (AMD EPYC).", "rev-vdW-DF2 single point on a slab in our DFT code, with a search for lower electronic states, 3 runs (90 to 108 atoms): 27 to 304 s each on 16 vCPUs (AMD EPYC).", "r²SCAN+rVV10 single point on a slab in our DFT code, with a search for lower electronic states, 2 runs (90 to 108 atoms): 126 to 263 s each on 16 vCPUs (AMD EPYC, Intel Xeon).", "optB88-vdW single point on a slab in our DFT code, with a search for lower electronic states, 2 runs (90 to 108 atoms): 44 to 77 s each on 16 vCPUs (AMD EPYC).", "RPBE single point on a slab in our DFT code, with a search for lower electronic states, 2 runs (90 to 108 atoms): 29 to 53 s each on 16 vCPUs (AMD EPYC).", "searches for saddles and their ends with a learned potential, and not DFT (108 atoms): 32 s on one shared H100.", "rev-vdW-DF2 force constants of an adsorbate by finite differences in our DFT code, 3 runs (108 atoms): 676 to 798 s each on 16 vCPUs (AMD EPYC)."]}